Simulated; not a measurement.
{"formula": "Nb5As4", "space_group": "I4/m", "property": "electric field gradients and quadrupole couplings", "method": {"name": "r²SCAN", "program": "dft", "known_error": "In our tests on 74 crystals, 83 quadrupole couplings of various elements lay typically 10% from the measured ones, and within 25% four times in five, though small ones can be far off."}, "notes": ["The gradients are for atoms at rest. Vzz is the tensor's principal value of largest size. A coupling is the size of eQVzz/h, for the isotope's tabulated quadrupole moment Q (Stone, IAEA, INDC(NDS)-0833, 2021). A site's number counts its element's sites in the structure's order."], "caution": "Some of these results are doubtful; see the notes after them.", "values": {"sites": {"Nb1": {"Vzz_1e21_V_per_m2": -8.08, "asymmetry": 0.0, "isotope": "93Nb", "quadrupole_coupling_size_MHz": 62.5, "highest_NQR_line_MHz": 10.4}, "Nb2": {"Vzz_1e21_V_per_m2": -5.35, "asymmetry": 0.27, "isotope": "93Nb", "quadrupole_coupling_size_MHz": 41.4, "highest_NQR_line_MHz": 6.86}, "As": {"Vzz_1e21_V_per_m2": -6.76, "asymmetry": 0.54, "Vzz_axis": "at right angles to c (towards a neighbouring Nb)", "isotope": "75As", "quadrupole_coupling_size_MHz": 50.8, "highest_NQR_line_MHz": 26.6}}}, "structure": {"cell": {"a": 9.902, "c": 3.47}, "sites": [["Nb", "2a", 0, 0, 0], ["Nb", "8h", 0.305, 0.3697, 0], ["As", "8h", 0.054, 0.2796, 0]], "relaxed_in": "r²SCAN", "starting_structure": "a calculated one, made by putting other elements into a structure from the Materials Project or the Crystallography Open Database and relaxing it with the learned potential PET-OMat"}, "ground_state": {"method": "r²SCAN", "program": "dft", "energy_above_hull_meV_per_atom": 30, "magnetic_order": "none"}, "notes_on_the_results": {"notes": ["By Löwdin's projections, As's p orbital along the axis of Vzz holds 1.25 electrons, and the two across it 1.16 each on average. These counts move charge from anions to cations, so they compare only between sites with like neighbours, and to about 0.03 electron. In our tests an imbalance of under 0.2 electron followed the gradient poorly.", "At Nb1 and Nb2, a coarser mesh of k-points may change the gradient by up to a quarter, or by 0.04 × 10²¹ V/m² where it is small."]}, "run_times": {"this_property": ["r²SCAN single point with electric field gradients, 2 runs (9 atoms): 12 s (1,296 k-points) and 21 s (2,592 k-points) on 16 vCPUs (AMD EPYC).", "r²SCAN single point (9 atoms, 625 k-points): 28 s on 4 vCPUs (AMD EPYC).", "Together these used 11 vCPU-minutes."]}}